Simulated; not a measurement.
{"formula": "BaZrH2Cl8", "space_group": "P-1", "property": "band gap", "method": {"name": "HSE06, without phonons or spin–orbit coupling, but for the values that name the coupling", "program": "dft"}, "notes": ["Coordinates of k are in the reciprocal axes of the conventional cell."], "structure": {"cell": {"a": 6.156, "b": 6.571, "c": 8.585, "alpha": 83.2, "beta": 67.36, "gamma": 78.21}, "sites": [["Ba", "1a", 0, 0, 0], ["Zr", "1b", 0, 0, 0.5], ["H", "2i", 0.2815, 0.5838, 0.7235], ["Cl", "2i", 0.2305, 0.1345, 0.6325], ["Cl", "2i", 0.2252, 0.6488, 0.5091], ["Cl", "2i", 0.2934, 0.0681, 0.2088], ["Cl", "2i", 0.2991, 0.5458, 0.8756]], "relaxed_in": "r²SCAN+rVV10", "starting_structure": "a calculated one from the Alexandria database"}, "values": {"band_gap_eV": 4.61, "gap_type": "indirect", "valence_top_at": "Γ", "conduction_bottom_at": "zone-boundary point k = (0.5, 0, 0)", "least_direct_gap_eV": 4.66, "least_direct_gap_at": "zone-boundary point k = (0.5, 0, 0)", "band_gap_with_spin_orbit_eV": 4.6}, "ground_state": {"method": "r²SCAN+rVV10", "program": "dft", "energy_above_hull_meV_per_atom": 47, "band_gap_eV": 3.74, "magnetic_order": "none"}, "notes_on_the_results": {"notes": ["The gap with spin–orbit coupling is HSE06's, less the 0.01 eV that the coupling takes from the gap in r²SCAN on this structure."], "on_the_method": {"known_error": "In our tests on ten ionic halides to which it gave 4 to 6 eV, HSE06 was 1.1 to 2.6 eV narrower than the measured band gap."}}, "run_times": {"this_property": ["HSE06 single point with band energies (12 atoms, 18 k-points, bands at 8 k-points): 7 s on 16 vCPUs (AMD EPYC).", "r²SCAN single point (12 atoms, 40 k-points): 9 s on 4 vCPUs (Intel Xeon).", "r²SCAN single point (12 atoms, 144 k-points): 14 s on 16 vCPUs (Intel Xeon).", "r²SCAN single point with band energies, 2 runs (12 atoms, 40 k-points): 5 s (bands at 144 k-points) and 13 s (bands at 67 k-points) on 16 vCPUs.", "r²SCAN single point with band energies (12 atoms, 40 k-points, bands at 30 k-points): 23 s on 4 vCPUs (Intel Xeon).", "r²SCAN+SOC single point with band energies (12 atoms, 40 k-points, with a search for the band edges over many further k-points): 25 s on 16 vCPUs (Intel Xeon).", "Together these used 19 vCPU-minutes.", "Of these, the runs added for a study of the band edges with spin–orbit coupling (methods run: r²SCAN, r²SCAN+SOC) used 17 vCPU-minutes.", "A calculation may also rest on runs that weren't added for it."]}}